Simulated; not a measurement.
{"formula": "SrAg3Ti4O12", "space_group": "Im-3", "property": "relaxed structure and formation energy", "method": {"name": "r²SCAN", "program": "dft", "known_error": "On oxides and halides in our tests, it missed measured formation enthalpies by 0.07 eV per atom and volumes by 1% on average. Its competing phases and elements may have used any of our builds. Put on one zero, their energies agreed within 0.13 meV per atom in nine of ten, but about one magnetic run in fifty ended in another state."}, "notes": ["A learned potential took the relaxation's first steps, and DFT finished it. No distortion of lower symmetry was looked for, except any that an order of spins or orbitals brings, so the crystal may be unstable against one.", "The hull is built from a list of measured and predicted phases of these elements, in the same method. Most of those were relaxed by a learned potential and then loosely by DFT, which in a few left the potential's cell as it was.", "In our tests the cohesive energies of 22 transition metals missed by 0.4 eV per atom on average, and a compound carries its elements' errors in proportion.", "Our list of phases has no other structure of this formula, so none was compared.", "Its gap is called direct or indirect in the zone of the magnetic cell, which is twice as large as the crystal's primitive cell and folds its bands.", "r²SCAN can choose the wrong magnetic order, or give one to a crystal that really has none."], "caution": "Some of these results are doubtful; see the notes after them.", "values": {"formation_energy_eV_per_atom": -2.381, "energy_above_hull_meV_per_atom": 26, "cohesive_energy_eV_per_atom": 5.54, "band_gap_eV": 0.42, "gap_is_direct": false, "least_direct_gap_eV": 0.5, "density_g_per_cm3": 5.98, "volume_Å3_per_atom": 11.04, "magnetic_order": "antiferromagnetic", "kind_of_order_is_decided_in_this_method": true, "net_moment_μB_per_formula_unit": 0.0, "dimensions_of_bonding": 3, "is_polar": false, "nearest_neighbours_Å": {"Ti–O": 1.97, "Ag–O": 2.18, "Sr–O": 2.66}, "neighbours": {"Ag": "8 O (4 at 2.18 and 4 at 2.82 Å) [4 more O at 3.21 Å]", "Sr": "12 O at 2.66 Å [SrO₁₂ icosahedron]", "Ti": "6 O at 1.97 Å [TiO₆ octahedron]", "O": "2 Ti at 1.97 Å (149° apart), 2 Ag at 2.18 and 2.82 Å and 1 Sr at 2.66 Å"}, "shortest_distances_of_other_pairs_Å": {"Ag–Ti": 3.3, "Sr–Ti": 3.3, "Ag–Ag": 3.81, "Ag–Sr": 3.81, "Ti–Ti": 3.81}, "lowest_mixture_of_other_formulas": [{"formula": "TiO2", "space_group": "I4_1/amd", "share_of_atoms": 0.45, "formation_energy_eV_per_atom": -3.326, "structure_is_from": "the Materials Project"}, {"formula": "AgO", "space_group": "P2_1/c", "share_of_atoms": 0.3, "formation_energy_eV_per_atom": -0.156, "structure_is_from": "the Materials Project"}, {"formula": "SrTiO3", "space_group": "I4/mcm", "share_of_atoms": 0.25, "formation_energy_eV_per_atom": -3.454, "structure_is_from": "the Materials Project"}], "energy_above_that_mixture_meV_per_atom": 26}, "structure": {"cell": {"a": 7.615}, "sites": [["Ag", "6b", 0, 0.5, 0.5], ["Sr", "2a", 0, 0, 0], ["Ti", "8c", 0.25, 0.25, 0.25], ["O", "24g", 0, 0.1943, 0.2906]], "relaxed_in": "r²SCAN", "before_relaxation": {"source": "a calculated one from the Open Quantum Materials Database", "space_group": "Im-3", "cell": {"a": 7.644}, "sites": [["Ag", "6b", 0, 0.5, 0.5], ["Sr", "2a", 0, 0, 0], ["Ti", "8c", 0.25, 0.25, 0.25], ["O", "24g", 0, 0.193, 0.2907]]}}, "notes_on_the_results": {"notes": ["Through its 8 O, Ag shares edges with 4 Ag, 2 Sr and 8 Ti, and corners with 4 Sr. Through its 12 O, Sr shares faces with 8 Ti, edges with 6 Ag, and corners with 12 Ag. Through its 6 O, Ti shares faces with 2 Sr, edges with 6 Ag, and corners with 6 Ti (Ti–O–Ti 149°).", "The formation energy is relative to fcc Ag, fcc Sr (ferromagnetic in r²SCAN, unlike the real metal; the moments lower that metal by about 8 meV per Sr atom), ω-Ti (lower in r²SCAN than its usual form) and O₂ molecules.", "The TiO₂ in the mixture lies 14 meV per atom below its usual form, which is in space group P4_2/mnm (COD 9001681).", "Without a U, the gap in r²SCAN of a compound with moments on an open d shell can be several times too narrow."]}, "run_times": {"relaxation_and_ground_state": ["The learned potential PET-MAD, first guess at the structure, which DFT may not use (20 atoms): 9 s on 4 vCPUs (AMD EPYC).", "r²SCAN single point, 5 runs (20 atoms): from 8 s (5×5×5 k-mesh, light settings) to 16 s (108 k-points, spin-polarised, light settings) on 4 vCPUs (Intel Xeon), summing to 65 s.", "r²SCAN single point, 8 runs (spin-polarised): from 6 s (40 atoms, 54 k-points, light settings) to 33 s (40 atoms, 256 k-points) on 16 vCPUs, summing to 1.8 min.", "r²SCAN relaxation (20 atoms, 6×6×6 k-mesh, spin-polarised, 5 steps): 13 s on 16 vCPUs (AMD EPYC).", "r²SCAN single point with band energies, 3 runs (40 atoms, 256 k-points, spin-polarised): from 29 s (bands at 24 k-points) to 45 s (bands at 32 k-points) on 16 vCPUs, summing to 1.7 min.", "Together these used 65 vCPU-minutes."]}}